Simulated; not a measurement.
{"step": "CH3CH2C(O)CHCHCHCH* → CH3CHC(O)CHCHCHCH* + H*", "face": "Rh(111)", "about": "Part of a network of reactions for the thermal atomic layer deposition of Rh on itself. The slab was cut from the crystal at rev-vdW-DF2's lattice (a = 3.811 Å), and is 6.6 Å thick, with its lowest 50% of atoms held. In rev-vdW-DF2's tests of this slab with Cl, CO and an adatom, a finer k-mesh than the energies' moved an energy of adsorption by up to 0.01 eV (0.6%), a wider cell (where the site was the same) by 0.04 eV (2.1%), and more held layers by 0.06 eV (3.0%), where the percentages are of those energies' mean size. The clean slab has no moment in rev-vdW-DF2, but r²SCAN+rVV10 has a magnetic state that is 3 meV an atom lower, which isn't used.", "method": "Plane-wave PAW DFT in our DFT code. rev-vdW-DF2 made the structures and vibrations, from starts that learned potentials proposed, and r²SCAN+rVV10, optB88-vdW and RPBE are single points on those structures. optB88-vdW is close kin to rev-vdW-DF2, so their agreement shows little, and RPBE has no dispersion, so it binds large fragments too weakly. A star marks what is adsorbed. Each fragment is alone in its cell on a clean face, where a film that grows is crowded and rough. Energies are electronic, with no zero-point energy unless they say so. The slab is Rh64, with its lowest 32 atoms held, in a cell of 1.01 nm² by 25 Å, with a dipole correction. Its k-mesh is 2×2 shifted for structures and 3×3 shifted for energies, which are extrapolated from a Gaussian smearing of 0.2 eV. Each energy had a search for lower electronic states. rev-vdW-DF2's also tested for a magnet, and the other methods have spin only where it found one. Wavenumbers are with the slab held still, so by the reduced mass the stretch of a bond to one of its atoms is too low, by up to about half where that atom is much the lighter. Reactants and products are each at their lowest found, and apart, from runs that aren't among those timed here. Atoms count as bonded within 1.22 times the sum of their covalent radii plus 0.1 Å, and hollows of different stacking aren't told apart.", "search": "The learned potential PET-MAD began 18 scans and 40 guesses with the bonds half made, and refined the lowest, which it also tried at 24 other places. Another learned potential climbed from 32 copies of the lowest tops. DFT tried 3 of the lowest paths, and a lower one may exist. Moves between sites and conformers are taken to be faster than the step. One calculator jumped between all these structures, which is the likely cause of any warning on its trajectory's energy.", "known_errors": ["Against 15 barriers of small molecules on Ru, Rh, Ir and NiAl, derived from measurements (three are those of functionals that match molecular beams, one of them RPBE), the mean absolute error was 0.41 eV (46% of the mean size) in rev-vdW-DF2, 0.50 (55%) in r²SCAN+rVV10, 0.35 (39%) in optB88-vdW and 0.16 (18%) in RPBE. On average rev-vdW-DF2 put the 7 from the gas 0.56 eV (77%) too low, the 5 splittings on the surface 0.29 eV (31%) too low and the 3 recombinations 0.28 eV (22%) too high. In rev-vdW-DF2, 29 differences between them of over 0.2 eV (0.87 on average) were 58% off, and 86% had the right sign. So rev-vdW-DF2 missed our pass mark (0.2 eV and 25%, with differences under 50% off and 85% right in sign). RPBE met it. Trends between faces are barely tested. No measured case had a halogen, a precursor or a large ligand, or was on Mo or a silicide.", "A random 162 steps were searched again on PET-MAD alone, about three times as hard and from another seed. In rev-vdW-DF2 its top was over 0.1 eV lower (about 14% of a typical barrier) in 24, and that much higher in 11. Only 10 of the lower ones were converged saddles that lead to the products, and those were at most 0.5 eV lower.", "As a test of the program alone, VASP made r²SCAN+rVV10 single points on the same structures for 1099 steps of smaller fragments without spin. Its barriers differed from our DFT code's by a mean 0.004 eV (0.6% of their mean size), and by at most 0.03."], "outcome": "The top is a saddle that was converged on DFT's forces, with a negative curvature along its mode. DFT relaxations from its two sides gave the structures before and after it. Those could stop at 0.05 eV/Å, so either may be a shelf and no true minimum.", "top_above_the_reactants_eV": {"rev-vdW-DF2": 0.34, "r²SCAN+rVV10": 0.28, "optB88-vdW": 0.45, "RPBE": 0.6, "range": "0.32 eV, 77% of their mean size (0.17 eV without RPBE)"}, "reaction_energy_eV": {"rev-vdW-DF2": -0.42, "r²SCAN+rVV10": -0.58, "optB88-vdW": -0.32, "RPBE": -0.08, "range": "0.50 eV, 143% of their mean size (0.26 eV without RPBE)", "signs": "agree"}, "rates": {"about": "By transition-state theory, at kT/h over the highest in free energy of the top and the two sides, with no tunnelling, diffusion or count of equivalent paths. Where two fragments meet, a constant is per site, and is to be multiplied by both coverages. The adsorbate's atoms vibrate harmonically on a rigid slab, with imaginary modes and those under 50 cm⁻¹ raised to that, which understates the entropy of what is loosely bound.", "°C": [200, 300, 400], "forward": {"rev-vdW-DF2_zero_point_change_to_the_top_eV": -0.18, "rev-vdW-DF2_prefactor_over_the_top_at_300_°C_per_s": "2.7e+12", "log10_rate_constant_per_s": {"rev-vdW-DF2": [10.6, 11.0, 11.2], "r²SCAN+rVV10": [11.3, 11.5, 11.7], "optB88-vdW": [9.4, 10.0, 10.4], "RPBE": [7.8, 8.7, 9.3], "range": [3.5, 2.8, 2.4], "range_without_RPBE": [1.9, 1.5, 1.3]}}, "backward": {"rev-vdW-DF2_zero_point_change_to_the_top_eV": -0.01, "rev-vdW-DF2_prefactor_over_the_top_at_300_°C_per_s": "1.3e+13", "log10_rate_constant_per_s": {"rev-vdW-DF2": [5.0, 6.5, 7.5], "r²SCAN+rVV10": [4.0, 5.7, 6.8], "optB88-vdW": [4.9, 6.4, 7.4], "RPBE": [5.8, 7.2, 8.1], "range": [1.8, 1.5, 1.3], "range_without_RPBE": [1.0, 0.8, 0.7]}}}, "in_rev-vdW-DF2": {"apart": {"CH3CH2C(O)CHCHCHCH*": "C to 2 Rh; C to 1 Rh (×4); O to 2 Rh", "CH3CHC(O)CHCHCHCH*": "C to 3 Rh; C to 1 Rh (×5); O to 1 Rh", "H*": "H to 3 Rh"}, "along_the_path": {"before": {"eV_against_the_top_on_the_structures_mesh": -0.22, "parting_C11–H13_Å": 1.1, "bonded": "C to 2 Rh; C to 1 Rh (×4); O to 1 Rh"}, "top": {"eV_against_the_top_on_the_structures_mesh": 0.0, "parting_C11–H13_Å": 1.42, "bonded": "C to 3 Rh; C to 1 Rh (×5); O to 1 Rh; H to 1 Rh"}, "after": {"eV_against_the_top_on_the_structures_mesh": -0.46, "parting_C11–H13_Å": 2.3, "bonded": "C to 3 Rh; C to 1 Rh (×5); O to 1 Rh; H to 3 Rh"}}, "at_the_top": {"bonds_to_the_slab_Å": {"C1–Rh(s)": [2.0, 2.17, 2.5], "C3–Rh(s)": [2.17], "C5–Rh(s)": [2.21], "C7–Rh(s)": [2.13], "C9–Rh(s)": [2.27], "O10–Rh(s)": [2.08], "C11–Rh(s)": [2.32], "H13–Rh(s)": [1.72]}, "own_bonds_Å": {"C1–C3": 1.43, "C3–C5": 1.46, "C5–C7": 1.43, "C7–C9": 1.48, "C9–O10": 1.32, "C9–C11": 1.47, "C11–C14": 1.52}, "bader_charge_e": -0.6, "bader_charges_e": {"C1": -0.26, "C3": -0.06, "C5": -0.07, "C7": -0.08, "C9": 0.63, "O10": -1.03, "C11": -0.06, "C14": 0.04}, "work_function_eV": {"clean": 5.43, "with_it": 4.39}, "d_band_centre_of_the_bonded_atoms_when_clean_eV": -1.77, "largest_move_of_a_slab_atom_Å": 0.2, "wavenumbers_cm-1": "653i 82 100 138 160 205 228 272 292 319 333 369 376 434 459 488 537 594 649 661 715 823 828 855 900 934 961 1023 1034 1066 1080 1133 1153 1199 1232 1291 1334 1356 1360 1413 1414 1424 1575 2816 2926 2974 2988 2992 3005 3018 3027", "structure_Å": "C1 0.00 0.00 1.61; H2 0.90 -0.39 2.13; C3 -1.26 -0.41 2.16; H4 -1.27 -1.26 2.86; C5 -2.49 0.37 2.09; H6 -3.41 -0.17 2.35; C7 -2.58 1.80 2.12; H8 -1.71 2.39 2.43; C9 -3.91 2.43 2.14; O10 -4.98 1.66 2.08; C11 -4.04 3.85 2.50; H12 -3.12 4.27 2.92; H13 -4.13 4.77 1.43; C14 -5.31 4.25 3.22; H15 -5.40 5.34 3.29; H16 -5.30 3.83 4.24; H17 -6.20 3.86 2.70; Rh(s) 1.60 -1.07 0.02; Rh(s) 0.24 1.29 0.10; Rh(s) -1.10 -1.11 0.11; Rh(s) -2.47 1.26 0.06; Rh(s) -3.84 3.61 0.20; Rh(s) -5.22 1.26 0.06"}}, "run_times": ["a search for a fragment's poses with the learned potential PET-MAD (81 atoms): 574 s on 16 vCPUs (AMD EPYC).", "a search for a step's saddles with the learned potential PET-MAD (81 atoms): 473 s on 16 vCPUs (AMD EPYC).", "rev-vdW-DF2 search for a saddle and its ends in our DFT code, with the learned potential PET-MAD choosing the steps (81 atoms): 668 s on 16 vCPUs (AMD EPYC).", "rev-vdW-DF2 relaxation of a slab in our DFT code (64 atoms): 27 s on 16 vCPUs (AMD EPYC).", "rev-vdW-DF2 single point on a slab in our DFT code, with a search for lower electronic states, 3 runs (64 to 81 atoms): 18 to 705 s each on 16 vCPUs (AMD EPYC, Intel Xeon).", "r²SCAN+rVV10 single point on a slab in our DFT code, with a search for lower electronic states, 2 runs (64 to 81 atoms): 101 to 378 s each on 16 vCPUs (AMD EPYC, Intel Xeon).", "optB88-vdW single point on a slab in our DFT code, with a search for lower electronic states, 2 runs (64 to 81 atoms): 40 to 76 s each on 16 vCPUs (AMD EPYC, Intel Xeon).", "RPBE single point on a slab in our DFT code, with a search for lower electronic states, 2 runs (64 to 81 atoms): 29 to 226 s each on 16 vCPUs (AMD EPYC, Intel Xeon).", "searches for saddles and their ends with a learned potential, and not DFT (81 atoms): 19 s on one shared H100.", "rev-vdW-DF2 force constants of an adsorbate by finite differences in our DFT code, 3 runs (81 atoms): 511 to 1,251 s each on 16 vCPUs (AMD EPYC, Intel Xeon)."]}